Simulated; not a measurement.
{"film": "amorphous InGaZnO₄ of low density (4.75 g/cm³)", "defect": "one H in an oxygen vacancy", "method": "Plane-wave PAW DFT in our DFT code, at the one k-point (¼, ¼, ¼) and at the film's own fixed lattice. r²SCAN found the structures, with the middle of a smooth cutoff at 330 eV in the searches and then at 540 eV. HSE06, DD-PBE0 and HISS are single points at those structures, at 510 eV. DD-PBE0 has 1/ε∞ = 0.337 of exact exchange, by the film's calculated ε∞, and HISS is a double range-separated hybrid. An even number of electrons was relaxed without spin, and then tested for a lower magnetic state in r²SCAN, but in the hybrids only at saddles with a narrow gap. \"HSE06, relaxed\" is no single point, but has each structure converged again in HSE06. At each charge DFT relaxed starting structures about the site, and for a full shell that stayed there a learned potential proposed more. The lowest form at the site was taken, which needn't be the lowest in the cell. Where hops were searched, it then settled, step by step, into any lower minimum that it reaches with its electrons kept, either over less than 0.2 eV or, if that minimum is no hop away, by a way no higher than its lowest hop. Values are for the settled form unless they say otherwise. Only forms with the H on metal were searched, and a hydroxyl beside trapped electrons may lie lower. Further electrons count as the defect's if a metal within 4.2 Å of the H has a good share of them, so their trap may be a new bond beside it. Some starts at −1 moved metals or an O by 1 to 3 Å to make room for one, and how fast such a form arises is unknown. The learned potential followed up only the first round of those starts, and only where that gave a new or lower form. A formation energy has the Fermi level at the conduction edge, counts O from ½O₂ and H from ½H₂ at rest, and has Kumagai and Oba's correction for a charge's images. A level (q/q′) is the Fermi level at which those charges tie. Levels are counted from the same method's conduction edge in the perfect cell, with its atoms at rest, so a negative one is in the gap and a positive one in the band. A hop moves an O or H by over 1.5 Å to another site, or changes what an H is bonded to. It keeps any trapped electrons at every minimum and saddle on its way, and in r²SCAN has a barrier back of at least 0.15 eV. Its barrier is r²SCAN's highest saddle over the start, with no zero-point energy or correction for images. Where it has several, those within 0.1 eV of that one were tested too, and some lower ones, as where its prefactor is large. Its rate adds the waiting time over any of them that lengthens the wait by a quarter or more in some method. An untested one may still be the slowest. A rate is along that one way, and counts no time in any minimum but the start. A hop's end may fall further. A single hop may be undone, so these aren't the activation energies of diffusion. Rates are from harmonic transition-state theory with quantum modes and no thermal expansion, times Skodje and Truhlar's tunnelling factor for a parabolic barrier. A prefactor is one saddle's rate divided by exp(−barrier/kT), so it includes the zero-point energy, which the barrier leaves out. Every method's rate has r²SCAN's prefactor, in which any other mode within 15 cm⁻¹ of zero counts as 15. A site that has no such form, as one that traps nothing, has no value. A hop is a site's lowest of its sort in r²SCAN, even where the defect would sooner ionise. A site has no value where none of that sort was converged, and may have none where its search suggests a lower one, so those that have one needn't be typical. Nor has it one in a method in which the hop is shallow, with a filled level at its start or a counted saddle over the conduction edge or within 0.3 eV of it. Two sites of a cell that give the same values, as where they lead to one form, count once. Each quantity is over the sites that have it in all the methods shown, and a method that lacks over a fifth of its sites isn't shown. Sites are grouped by the metals about the vacant site, the hydroxyl's O or the hydride, and for a level about the O that was taken out.", "film's_making": "The film is modelled by 8 cubic, periodic and stoichiometric cells of 168 atoms, with no surface and no hydrogen of their own. A learned potential cooled each from a melt, at 10 K/ps from 1,900 to 700 K, in a swollen box that it then released, which left it less dense, with wider voids. r²SCAN relaxed the cells to zero pressure, though a cube keeps a shear stress of about 1 GPa, and aged them: it put a vacancy (neutral, and +2) or a proton at each O, or a hydride beside each metal atom, relaxed, undid that and relaxed again, and kept any form that was over 0.04 eV lower with no O–O or metal–metal bond. A wider search can still find lower ones. A sputtered or ALD film isn't made so, and its structure may differ.", "known_errors": {"levels": "At 34 sites r²SCAN's search was repeated with twice the effort and another seed. Of their 60 forms, 49 kept their energy within 0.05 eV. Seven came out lower, by up to 0.4 eV (about 30% of r²SCAN's gap), and four higher, by up to 0.75. Forms in five compositions were relaxed again in cells eight times as large, in r²SCAN at the lower cutoff and with no new search. Some bare vacancies then gave their electrons to the band, and fell by 0.4 to 1.5 eV (30% of r²SCAN's gap or more), so the small cell can hold forms that a film wouldn't. They were all three neutral ones whose filled level lay within 0.3 eV of the conduction edge, three of 13 from there to 0.7, and seven of nine at +1 within 0.6, but none of 13 deeper forms. With electrons kept at the defect, 39 levels moved by 0.05 eV (root mean square; 4% of that gap), and 81 formation energies by 0.06, but 20 others, in which more than five atoms move over 0.5 Å, by 0.18 (15%). At the same structures, 16 r²SCAN levels differed in VASP by 0.04 eV, and 40 formation energies by 0.07 (root mean squares; 3 and 5% of the gap). From each method's conduction edge, 29 levels lay on average 0.57 eV higher in r²SCAN than in the RPA with G₀W₀'s edge, and 0.40 higher in HSE06 (19 and 14% of G₀W₀'s gap). DD-PBE0's and HISS's differed from the RPA's by 2 and 5% of it (root mean squares), though their gaps are 17% wider. Those tests were made before starts that rearrange the film were added at −1. With about twice the starts, that form's energy then stayed within 0.05 eV at 11 of 16 sites, fell at two, by up to 0.7 eV (about half of r²SCAN's gap), and rose at three, by up to 0.5. In cells eight times as large, 20 forms with two electrons trapped beside one H were relaxed again too. Five of the nine whose filled level lay over r²SCAN's conduction edge or within 0.3 eV of it gave them to the band, but none of 11 deeper ones. With their electrons kept, their levels moved by 0.05 eV (root mean square; 3% of r²SCAN's gap). ", "hops": "At 34 sites r²SCAN's search was repeated with twice the effort and another seed. Of their 50 lowest barriers, 37 stayed within 0.05 eV. The rest moved by a median of 24%, and three several-fold, mostly as the defect began in another form. At the full cutoff and with opposite finite differences, 12 hops' r²SCAN prefactors moved by 0.08 of a decade (root mean square; 20%), but the harmonic approximation itself wasn't tested. Converged again in cells eight times as large, in r²SCAN at the lower cutoff, 61 barriers moved by 0.10 eV (root mean square; 12% of their mean), and most where the defect rearranges the film widely. Nine more had saddles whose filled level lay over r²SCAN's conduction edge or within 0.3 eV of it, and at least four of those ionised. Even with their electrons kept at the defect, the nine fell by 25% on average (17% in HSE06 at those structures), and two by over 75%. At the same structures, 31 r²SCAN barriers differed in VASP by 0.05 eV (root mean square; 6%). Against the RPA at the same structures, 36 barriers of defects with H were on average 12% lower in r²SCAN, and 7 to 8% in HSE06 and DD-PBE0, while HISS's scattered by 12%. For 24 of bare vacancies, the root mean square difference was 5% in HSE06 and DD-PBE0, 10% in r²SCAN and 14% in HISS."}, "lab_check": {"levels": "We found no measured thermodynamic level or formation energy of this defect in an amorphous film, so those and their trends with composition are unchecked. In crystalline ZnO, r²SCAN makes H on an O site a shallow donor, as is observed. Five of hydrogen's harmonic wavenumbers in crystalline ZnO and In₂O₃ were 5.3% from measured ones in r²SCAN (root mean square, with the stretches' anharmonicity taken out), which just misses our bar of 5%. This defect's two were 8% low and 5% high. HSE06's gap of amorphous InGaZnO₄ is 21% under measured ones, and DD-PBE0's and HISS's are 8 to 9% over.", "hops": "We found no measured barrier or rate that is known to be this defect's, so these values are unchecked. Models of films' anneals and transistors' drift that were built on like calculations have missed their tests against measurements."}, "density_g/cm³": 4.75, "sites": "24 in 8 cells, each chosen at random, apart from its cell's others", "of_which_are_in_a_lower_form_of_their_cell,_to_which_the_defect_led,_and_needn't_be_typical": 2, "mean_gap_eV": {"r²SCAN": 1.47, "HSE06": 2.59, "DD-PBE0": 4.13, "HISS": 3.45, "HSE06, relaxed": 2.64}, "sites_that_trap_no_further_electrons_in_r²SCAN,_which_alone_searched_them": 0, "other_sites_by_their_stable_charge_at_the_conduction_edge,_before_any_hop": {"r²SCAN": {"+1": 24}, "HSE06": {"+1": 21, "−1": 2}, "DD-PBE0": {"−1": 22, "+1": 2}, "HSE06, relaxed": {"+1": 20, "−1": 2}}, "the level (+1/−1) from the conduction edge, in eV": {"sites": 23, "mean": {"r²SCAN": 0.5, "HSE06": 0.29, "DD-PBE0": -0.25, "HISS": 0.1, "HSE06, relaxed": 0.26}, "standard_deviation": {"r²SCAN": 0.21, "HSE06": 0.21, "DD-PBE0": 0.22, "HISS": 0.24, "HSE06, relaxed": 0.21}, "least": {"r²SCAN": 0.07, "HSE06": -0.17, "DD-PBE0": -0.72, "HISS": -0.4, "HSE06, relaxed": -0.2}, "most": {"r²SCAN": 0.77, "HSE06": 0.57, "DD-PBE0": 0.04, "HISS": 0.4, "HSE06, relaxed": 0.52}, "HSE06's_mean_by_the_metals": {"In2Ga": "0.20 at 5 sites", "In2Zn": "0.32 at 3 sites", "In3": "0.42 at 3 sites", "InGaZn": "-0.00 at 3 sites"}, "note": "At 1 of the film's sites the form at charge −1 lies over 1 eV above another trap that its search found, and such sites raise the mean. At 9 of those 23 sites it rests on a form that is shallow in r²SCAN, with a filled level over the conduction edge or within 0.3 eV of it, and half or more of such forms ionised in a larger cell."}, "the level (+1/−1) from the conduction edge once each charge has made the most downhill of its lowest few hops, if any, in eV": {"sites": 23, "mean": {"r²SCAN": 0.6, "HSE06": 0.41, "DD-PBE0": -0.16, "HISS": 0.17, "HSE06, relaxed": 0.37}, "standard_deviation": {"r²SCAN": 0.24, "HSE06": 0.25, "DD-PBE0": 0.24, "HISS": 0.26, "HSE06, relaxed": 0.25}, "least": {"r²SCAN": 0.07, "HSE06": -0.17, "DD-PBE0": -0.71, "HISS": -0.36, "HSE06, relaxed": -0.2}, "most": {"r²SCAN": 1.08, "HSE06": 0.91, "DD-PBE0": 0.28, "HISS": 0.57, "HSE06, relaxed": 0.88}, "HSE06's_mean_by_the_metals": {"In2Ga": "0.30 at 5 sites", "In2Zn": "0.44 at 3 sites", "In3": "0.65 at 3 sites", "InGaZn": "0.21 at 3 sites"}, "note": "At 1 of the film's sites the form at charge −1 lies over 1 eV above another trap that its search found, and such sites raise the mean. At 9 of those 23 sites it rests on a form that is shallow in r²SCAN, with a filled level over the conduction edge or within 0.3 eV of it, and half or more of such forms ionised in a larger cell."}, "the formation energy at charge +1, in eV": {"sites": 24, "mean": {"r²SCAN": 3.21, "HSE06": 3.27, "DD-PBE0": 3.94, "HISS": 3.81, "HSE06, relaxed": 3.29}, "standard_deviation": {"r²SCAN": 0.41, "HSE06": 0.44, "DD-PBE0": 0.46, "HISS": 0.48, "HSE06, relaxed": 0.44}, "least": {"r²SCAN": 2.33, "HSE06": 2.32, "DD-PBE0": 2.99, "HISS": 2.88, "HSE06, relaxed": 2.34}, "most": {"r²SCAN": 3.73, "HSE06": 3.86, "DD-PBE0": 4.57, "HISS": 4.46, "HSE06, relaxed": 3.87}, "HSE06's_mean_by_the_metals": {"In2Ga": "3.34 at 7 sites", "In3": "3.20 at 3 sites", "InGaZn": "3.55 at 3 sites"}}, "the formation energy at charge −1, in eV": {"sites": 23, "mean": {"r²SCAN": 4.2, "HSE06": 3.85, "DD-PBE0": 3.43, "HISS": 3.99, "HSE06, relaxed": 3.8}, "standard_deviation": {"r²SCAN": 0.43, "HSE06": 0.43, "DD-PBE0": 0.44, "HISS": 0.46, "HSE06, relaxed": 0.43}, "least": {"r²SCAN": 3.23, "HSE06": 2.8, "DD-PBE0": 2.3, "HISS": 2.81}, "most": {"r²SCAN": 4.82, "HSE06": 4.46, "DD-PBE0": 4.09, "HISS": 4.68, "HSE06, relaxed": 4.42}, "HSE06's_mean_by_the_metals": {"In2Ga": "3.77 at 5 sites", "In2Zn": "3.26 at 3 sites", "In3": "4.04 at 3 sites", "InGaZn": "3.55 at 3 sites"}, "note": "At 1 of the film's sites the form at charge −1 lies over 1 eV above another trap that its search found, and such sites raise the mean. At 9 of those 23 sites it rests on a form that is shallow in r²SCAN, with a filled level over the conduction edge or within 0.3 eV of it, and half or more of such forms ionised in a larger cell."}, "the trapped electrons' Kohn–Sham level, where it's the highest filled one, at charge −1, from the conduction edge, in eV": {"sites": 22, "mean": {"r²SCAN": -0.32, "HSE06": -0.87, "DD-PBE0": -2.12, "HISS": -1.29, "HSE06, relaxed": -1.0}, "standard_deviation": {"r²SCAN": 0.31, "HSE06": 0.4, "DD-PBE0": 0.46, "HISS": 0.48, "HSE06, relaxed": 0.34}, "least": {"r²SCAN": -0.91, "HSE06": -1.53, "DD-PBE0": -2.86, "HISS": -2.11, "HSE06, relaxed": -1.72}, "most": {"r²SCAN": 0.21, "HSE06": -0.11, "DD-PBE0": -1.22, "HISS": -0.35, "HSE06, relaxed": -0.42}, "HSE06's_mean_by_the_metals": {"In2Ga": "-0.76 at 5 sites", "In3": "-0.86 at 3 sites", "InGaZn": "-0.92 at 3 sites"}, "note": "It leaves out any site whose level is buried in the valence band in one of these methods, and so may be too shallow. At 9 of those 22 sites it rests on a form that is shallow in r²SCAN, with a filled level over the conduction edge or within 0.3 eV of it, and half or more of such forms ionised in a larger cell."}, "the energy of filling the same site's vacancy from H₂, from charge 0 to +1, for each H and with electrons at the conduction edge, in eV": {"sites": 20, "mean": {"r²SCAN": -0.32, "HSE06": -0.1, "DD-PBE0": 0.41, "HISS": 0.03, "HSE06, relaxed": -0.07}, "standard_deviation": {"r²SCAN": 0.46, "HSE06": 0.49, "DD-PBE0": 0.51, "HISS": 0.53, "HSE06, relaxed": 0.49}, "least": {"r²SCAN": -1.15, "HSE06": -1.0, "DD-PBE0": -0.55, "HISS": -1.0, "HSE06, relaxed": -0.96}, "most": {"r²SCAN": 0.38, "HSE06": 0.62, "DD-PBE0": 1.17, "HISS": 0.83, "HSE06, relaxed": 0.63}, "HSE06's_mean_by_the_metals": {"In2Ga": "-0.01 at 5 sites", "In3": "0.13 at 3 sites", "InGaZn": "-0.04 at 3 sites"}}, "the energy of filling the same site's vacancy from H₂, from charge +2 to +1, for each H and with electrons at the conduction edge, in eV": {"sites": 17, "mean": {"r²SCAN": -0.82, "HSE06": -1.04, "DD-PBE0": -1.73, "HISS": -1.48, "HSE06, relaxed": -1.07}, "standard_deviation": {"r²SCAN": 0.44, "HSE06": 0.45, "DD-PBE0": 0.48, "HISS": 0.52, "HSE06, relaxed": 0.45}, "least": {"r²SCAN": -1.74, "HSE06": -1.97, "DD-PBE0": -2.69, "HISS": -2.46, "HSE06, relaxed": -1.99}, "most": {"r²SCAN": 0.0, "HSE06": -0.35, "DD-PBE0": -0.99, "HISS": -0.63, "HSE06, relaxed": -0.38}, "HSE06's_mean_by_the_metals": {"In2Ga": "-1.00 at 5 sites", "InGaZn": "-1.25 at 3 sites"}}, "the barrier of the lowest hop found at charge +1 (from H on metal to a hydroxyl), in eV": {"sites": 21, "mean": {"r²SCAN": 1.21, "HSE06": 1.26, "DD-PBE0": 1.38, "HISS": 1.49, "HSE06, relaxed": 1.26}, "standard_deviation": {"r²SCAN": 0.41, "HSE06": 0.41, "DD-PBE0": 0.41, "HISS": 0.42, "HSE06, relaxed": 0.41}, "least": {"r²SCAN": 0.81, "HSE06": 0.85, "DD-PBE0": 0.96, "HISS": 1.1, "HSE06, relaxed": 0.85}, "most": {"r²SCAN": 2.54, "HSE06": 2.67, "DD-PBE0": 2.86, "HISS": 3.02, "HSE06, relaxed": 2.67}, "HSE06's_mean_by_the_metals": {"In2Ga": "1.27 at 7 sites", "In3": "1.27 at 3 sites"}}, "log10 of the rate per second of the lowest hop found at charge +1 (from H on metal to a hydroxyl), at 100 °C": {"sites": 21, "mean": {"r²SCAN": -1.7, "HSE06": -2.3, "DD-PBE0": -3.9, "HISS": -5.4, "HSE06, relaxed": -2.3}, "standard_deviation": {"r²SCAN": 5.3, "HSE06": 5.2, "DD-PBE0": 5.3, "HISS": 5.4, "HSE06, relaxed": 5.2}}, "log10 of the rate per second of the lowest hop found at charge +1 (from H on metal to a hydroxyl), at 250 °C": {"sites": 21, "mean": {"r²SCAN": 2.6, "HSE06": 2.1, "DD-PBE0": 1.0, "HISS": -0.1, "HSE06, relaxed": 2.2}, "standard_deviation": {"r²SCAN": 3.7, "HSE06": 3.7, "DD-PBE0": 3.7, "HISS": 3.8, "HSE06, relaxed": 3.7}}, "log10 of the rate per second of the lowest hop found at charge +1 (from H on metal to a hydroxyl), at 400 °C": {"sites": 21, "mean": {"r²SCAN": 5.1, "HSE06": 4.7, "DD-PBE0": 3.8, "HISS": 3.0, "HSE06, relaxed": 4.7}, "standard_deviation": {"r²SCAN": 2.8, "HSE06": 2.8, "DD-PBE0": 2.8, "HISS": 2.9, "HSE06, relaxed": 2.8}}, "the barrier of the lowest hop found at charge +1 (H moves among the metals), in eV": {"sites": 17, "mean": {"r²SCAN": 1.53, "HSE06": 1.58, "DD-PBE0": 1.65, "HISS": 1.74, "HSE06, relaxed": 1.56}, "standard_deviation": {"r²SCAN": 0.59, "HSE06": 0.62, "DD-PBE0": 0.66, "HISS": 0.71, "HSE06, relaxed": 0.62}, "least": {"r²SCAN": 0.45, "HSE06": 0.39, "DD-PBE0": 0.38, "HISS": 0.34, "HSE06, relaxed": 0.39}, "HSE06's_mean_by_the_metals": {"In2Ga": "1.69 at 5 sites", "In3": "2.02 at 3 sites"}}, "log10 of the rate per second of the lowest hop found at charge +1 (H moves among the metals), at 100 °C": {"sites": 17, "mean": {"r²SCAN": -6.3, "HSE06": -7.0, "DD-PBE0": -8.0, "HISS": -9.2, "HSE06, relaxed": -6.8}, "standard_deviation": {"r²SCAN": 7.6, "HSE06": 8.0, "DD-PBE0": 8.5, "HISS": 9.1, "HSE06, relaxed": 7.9}}, "log10 of the rate per second of the lowest hop found at charge +1 (H moves among the metals), at 250 °C": {"sites": 17, "mean": {"r²SCAN": -0.5, "HSE06": -0.9, "DD-PBE0": -1.7, "HISS": -2.5, "HSE06, relaxed": -0.8}, "standard_deviation": {"r²SCAN": 5.3, "HSE06": 5.6, "DD-PBE0": 6.0, "HISS": 6.4, "HSE06, relaxed": 5.6}}, "log10 of the rate per second of the lowest hop found at charge +1 (H moves among the metals), at 400 °C": {"sites": 17, "mean": {"r²SCAN": 2.7, "HSE06": 2.4, "DD-PBE0": 1.8, "HISS": 1.2, "HSE06, relaxed": 2.5}, "standard_deviation": {"r²SCAN": 4.0, "HSE06": 4.3, "DD-PBE0": 4.5, "HISS": 4.9, "HSE06, relaxed": 4.2}}}